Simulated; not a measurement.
{"formula": "Ni9ZnSb2", "space_group": "P4/mmm", "property": "magnetic ground state among collinear orders", "method": {"name": "r²SCAN", "program": "dft", "known_error": "On metals of V to Ni other than oxides and halides in our tests, it told rightly whether a magnet has a net moment or is an antiferromagnet in 82 of 96, made strong magnets' net moments 14% too large on average, and gave moments to 13 of 22 that have no magnetic order. Its competing phases and elements may have used any of our builds. Put on one zero, their energies agreed within 0.13 meV per atom in nine of ten, but about one magnetic run in fifty ended in another state."}, "notes": ["The moments are spins alone, and a site's is that within a sphere whose radius is about 0.4 of its atom's shortest bond.", "A label such as Ni1 counts that element's sites, in the structure's order.", "The values with spin–orbit coupling rest on a further run, with no atom moved and the spins started along c. All the others leave it out.", "Moments that are too large can reverse the polarisation's sign, as they do in iron.", "In our tests r²SCAN made most magnetic metals' net moments too large, a few by over half. A weak moment can be several times too large, and even a large one may not be real."], "caution": "Some of these results are doubtful; see the notes after them.", "structure": {"cell": {"a": 3.657, "c": 10.801}, "sites": [["Ni", "1a", 0, 0, 0], ["Ni", "2e", 0, 0.5, 0.5], ["Ni", "2g", 0, 0, 0.3326], ["Ni", "4i", 0, 0.5, 0.1565], ["Zn", "1c", 0.5, 0.5, 0], ["Sb", "2h", 0.5, 0.5, 0.3245]], "relaxed_in": "r²SCAN", "starting_structure": "a calculated one from the Alexandria database"}, "values": {"magnetic_order": "ferromagnetic", "kind_of_order_is_decided_in_this_method": false, "net_moment_μB_per_formula_unit": 0.94, "magnetisation_T": 0.076, "site_moments_μB": {"Ni1": 0.53, "Ni2": -0.2, "Ni4": 0.26}, "spin_polarisation_at_fermi_level_percent": -42, "with_spin_orbit": {"sizes_of_spin_moments_μB": {"Ni": {"from": 0.01, "to": 0.54}}, "net_spin_moment_μB_per_formula_unit": 0.97}, "without_it_on_the_same_k_points": {"sizes_of_spin_moments_μB": {"Ni": {"from": 0.01, "to": 0.55}}, "net_spin_moment_μB_per_formula_unit": 0.98}, "list_of_orders": [{"order": "parallel spins", "energy_meV_per_magnetic_atom": 0}, {"order": "spins opposed in none of the Ni1–Ni1 pairs at 3.66 Å and all of the Ni4–Ni4 pairs at 7.42 Å (0.3 to 0.5 μB on only 5/7 of the Ni)", "energy_meV_per_magnetic_atom": 2.8}, {"order": "spins opposed in all of the Ni1–Ni1 pairs at 3.66 Å (0.4 μB on only 1/7 of the Ni)", "energy_meV_per_magnetic_atom": 66}]}, "ground_state": {"method": "r²SCAN", "program": "dft", "energy_above_hull_meV_per_atom": 13}, "notes_on_the_results": {"notes": ["By their coarse meshes of k-points, the list's energies can be several meV off.", "The polarisation is averaged over about 0.1 eV, and is negative since it favours the minority spin.", "The magnetic order is undecided, since the lowest states are too close to rank with confidence. One of them has opposed spins and no net moment, and the values are for another.", "This is the lowest state found from 14 collinear starts. The list's distances and energies, per magnetic atom, are from rougher runs with fewer k-points, on the structure relaxed from parallel spins. With the two compared states relaxed and with the full k-points, the best other state lies 2.0 meV per magnetic atom higher. The list leaves out the state without moments, which lies at +69. The atoms that count as magnetic here are 1/9 of the Ni."]}}